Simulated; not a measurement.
{"formula": "Ni15PtZn4", "space_group": "P4/mmm", "property": "electric field gradients and quadrupole couplings", "method": {"name": "r²SCAN", "program": "our DFT code", "known_error": "These runs use our DFT code's usual PAW data, as the ground state did."}, "notes": ["The gradients are for atoms at rest. Vzz is the tensor's principal value of largest size. A coupling is the size of eQVzz/h, for the isotope's tabulated quadrupole moment Q (Stone, IAEA, INDC(NDS)-0833, 2021). A site's number counts its element's sites in the structure's order.", "Spin–orbit coupling is left out, which can move the gradients at and beside Pt. In our tests it moved some heavy elements' by next to nothing, and Bi's in Bi₂Se₃ by over half.", "We haven't compared a gradient at Pt with measurement, so the known error doesn't cover it.", "The gradients are those of the magnetic state, whose order, uneven filling of the orbitals or slight distortion can give a site a gradient or an asymmetry that the structure's symmetry forbids. Where it makes a site's atoms differ, the largest is given. An NQR line leaves out the hyperfine field of that order, which would split it.", "The remaining notes are on the crystal's structure and ground state.", "r²SCAN can give a metal moments that are too large, or that the real one lacks, and can choose the wrong order."], "caution": "Some of these results are doubtful; see the notes after them.", "structure": {"cell": {"a": 3.564, "c": 17.606}, "sites": [["Ni", "1a", 0, 0, 0], ["Ni", "2e", 0, 0.5, 0.5], ["Ni", "2g", 0, 0, 0.2028], ["Ni", "2g", 0, 0, 0.401], ["Ni", "4i", 0, 0.5, 0.1034], ["Ni", "4i", 0, 0.5, 0.3021], ["Pt", "1c", 0.5, 0.5, 0], ["Zn", "2h", 0.5, 0.5, 0.2039], ["Zn", "2h", 0.5, 0.5, 0.4011]], "relaxed_in": "r²SCAN", "starting_structure": "a calculated one from the Alexandria database"}, "values": {"sites": {"Ni1": {"Vzz_1e21_V_per_m2": 1.68, "asymmetry": 0.0, "isotope": "61Ni", "quadrupole_coupling_size_MHz": 6.58, "highest_NQR_line_MHz": 3.29}, "Ni2": {"Vzz_1e21_V_per_m2": -0.61, "asymmetry": 0.77, "isotope": "61Ni", "quadrupole_coupling_size_MHz": 2.38, "highest_NQR_line_MHz": 1.3}, "Ni3": {"Vzz_1e21_V_per_m2": 0.63, "asymmetry": 0.0, "isotope": "61Ni", "quadrupole_coupling_size_MHz": 2.46, "highest_NQR_line_MHz": 1.23}, "Ni4": {"Vzz_1e21_V_per_m2": -0.11, "asymmetry": 0.0, "isotope": "61Ni", "quadrupole_coupling_size_MHz": 0.441, "highest_NQR_line_MHz": 0.22}, "Ni5": {"Vzz_1e21_V_per_m2": -0.6, "asymmetry": 0.38, "isotope": "61Ni", "quadrupole_coupling_size_MHz": 2.36, "highest_NQR_line_MHz": 1.21}, "Ni6": {"Vzz_1e21_V_per_m2": -0.12, "asymmetry": 0.9, "isotope": "61Ni", "quadrupole_coupling_size_MHz": 0.451, "highest_NQR_line_MHz": 0.254}, "Pt": {"Vzz_1e21_V_per_m2": 1.95, "asymmetry": 0.0, "Vzz_axis": "along c"}, "Zn1": {"Vzz_1e21_V_per_m2": 0.15, "asymmetry": 0.0, "isotope": "67Zn", "quadrupole_coupling_size_MHz": 0.45, "highest_NQR_line_MHz": 0.135}, "Zn2": {"Vzz_1e21_V_per_m2": 0.11, "asymmetry": 0.0, "isotope": "67Zn", "quadrupole_coupling_size_MHz": 0.317, "highest_NQR_line_MHz": 0.095}}}, "ground_state": {"method": "r²SCAN", "program": "our DFT code", "energy_above_hull_meV_per_atom": 41, "magnetic_order": "ferromagnetic"}, "notes_on_the_results": {"notes": ["By Löwdin's projections in our DFT code, Pt's d orbitals hold 9.04 electrons, and dxy + dx²−y² − (dxz + dyz)/2 − dz² is +0.03, with z along the axis of Vzz. These counts move charge from anions to cations, so they compare only between sites with like neighbours, and to about 0.03 electron. A positive imbalance makes Vzz more positive, but uneven p orbitals, which aren't counted, often outweigh it.", "The gradient at Pt is what is left of large parts that cancel.", "The gradient at Ni1, Ni2, Ni3, Ni4, Ni5 and Ni6 is less sure than the known error says. In our repeats of gradients over 0.3 × 10²¹ V/m² that passed our other checks, our DFT code's and VASP's sizes differed by over a quarter at 17 of 48 sites of Ni, against 4% of the sites of most other elements.", "At Ni1, Ni2, Ni3, Ni4, Ni5, Ni6, Zn1 and Zn2, a coarser mesh of k-points may change the gradient by up to a quarter, or by 0.04 × 10²¹ V/m² where it is small.", "Where the asymmetry is near 1, Vzz's sign and axis say little."]}, "run_times": {"this_property": ["Our DFT code, r²SCAN single point with electric field gradients (20 atoms, 900 k-points, spin-polarised): 5.0 min on 16 vCPUs (Intel Xeon).", "Our DFT code, r²SCAN single point with electric field gradients on a coarser k-mesh as a check (20 atoms, 392 k-points, spin-polarised): 3.0 min on 4 vCPUs (Intel Xeon).", "Our DFT code, r²SCAN single point (20 atoms, 1,014 k-points, spin-polarised): 84 s on 16 vCPUs (AMD EPYC).", "Together these used 1.9 vCPU-hours."]}}